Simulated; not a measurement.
{"subject": "A step of wet etching: the Ti–N bond of Ti(OOH)(OH)₂–NHTi(OH)₃, attacked in water by F⁻, with 3 further water molecules", "context": "The cluster is a free molecule that stands for one site of titanium nitride in peroxide, with no lattice to hold it. A metal starts with at most four neighbours here, fewer than it has in many solids, and so may react far more easily than its film. Its levels include its uptake of water, which is taken to be fast, so they aren't like for like with a nonmetal's. It can take up only the case's own few waters, which it shares with any second metal, so it may still have too few. The etchant is met in ammonium fluoride and buffered HF. Clusters and etchants are crossed systematically, so this needn't be a workable etch, and one step's rate isn't a film's etch rate.", "cluster_smiles": "O[O][Ti:1]([OH])([OH])[NH:2][Ti]([OH])([OH])[OH]", "etchant_smiles": "[F-:3]", "numbered_atoms": "1 is the centre, 2 leaves it, and 3 or an atom like it attacks. Protons on N, O, S and halogens are free to move, so the names are of the starting forms.", "total_charge": -1, "method": {"search": "A learned potential (OrbMol-v2), with a correction for the solvent that we fitted to DFT, searched at random for the complexes, intermediates and saddles, with protons passing directly or by way of the other molecules. It kept only paths on which the named etchant breaks the named bond, though a water may bind the centre too, and which leave the cluster's other bonds whole. So an attack by another of the molecules, on another bond or on a capping group may be faster. It also left out structures with a further bridge to a metal, which can be much lower. Most of that search ran on a quicker network that we taught to copy the potential, which then refined the lowest. A second search tried more of the waters on each metal, and other ways of sharing them and their protons, at the minima and saddles of the likelier paths, and a third did so again at those that then seemed to decide the barrier. DFT converged those that seemed clearly lower, and ωB97M-V chose among them. B3LYP-D4 binds each of a metal's ligands about 10 kJ/mol more weakly than ωB97M-V. That, and its liking for H₃O⁺, were then allowed for in choosing those forms, the paths and the side wells. All structures are closed shells, so no path by way of radicals, or of the solid's own electrons and holes, was searched.", "structures_and_vibrations": "B3LYP-D4 in PySCF, in a C-PCM continuum of water with SMD's radii (but at least 2 Å for metals), then converged the lowest candidates, followed each saddle downhill to both its ends by relaxations in short steps, and gave the vibrations, by differences of its forces. Its basis is def2-SVP on H to F, and def2-TZVP on heavier atoms without the main groups' f functions, with diffuse functions on N, chalcogens and halogens. Every structure, vibration and energy here is from DFT or beyond. ", "energies": "Final energies are single points by PySCF, in the def2-TZVPD basis with density fitting, in SMD's continuum of water at 25 °C, with SMD18's radii for Br and I and at least 2 Å for each metal. Elements past Kr have def2's scalar-relativistic core potentials, and there is no other relativity, no spin–orbit coupling and no counterpoise correction. The second continuum is C-PCM, with 1.2 times the van der Waals radii (1.32 Å for H, and at least 2.4 Å for metals) and no surface tensions. The values in a vacuum are on the same structures. There most ions with two or more negative charges don't bind their last electrons, which only the basis holds in. CCSD(T) is a composite estimate of its basis limit in a vacuum, with ωB97M-V's solvation energy added: Hartree–Fock in quadruple zeta, MP2's correlation extrapolated from triple and quadruple zeta (both by PySCF), and Psi4's DLPNO-CCSD(T) less its local MP2 in triple zeta, with its normal cut-offs, but for a tight one on pairs and looser ones on triples. The bases are jun-cc-pV(n+d)Z for H, B to F and Al to Cl, cc-pwCVnZ for the d block, and aug-cc-pwCVnZ less its highest diffuse shell for the heavier p block, with core potentials from Cu on. The d block's outer cores and the heavier p block's d shells are correlated, and other cores are frozen. On 14 small reactions of ours, the local approximation was 0.014 eV (0.6% of their mean size) from canonical CCSD(T) on average, and at most 0.04 eV (3%), and bound every complex a little too weakly.", "charges_and_bond_orders": "Charges, Wiberg's bond orders (both in intrinsic atomic orbitals) and frontier levels are ωB97M-V's in SMD. Atoms are numbered by their lines in that point's own structure, and angles are in degrees.", "free_energies": "A free energy adds to each method's energy the zero-point and thermal terms of a rigid rotor and harmonic oscillator, with Grimme's free-rotor entropy for soft modes, at 1 mol/L. Each state is the lowest arrangement that was found for it, with no symmetry number or entropy of conformers, so values are for one bond. Changes of conformer and of hydrogen bonds, the moves of protons away from an intermediate's centre or within the reactants' and products' complexes, and a metal's uptake of water are all taken to be fast.", "barriers_and_rates": "The barrier is the largest rise in free energy along the path, from the separate reactants, their complex, or any intermediate that is reached before that rise's top. B3LYP-D4, with estimated thermal terms, judges which minima off the path are so reached. But where such a minimum seemed deep enough to raise the barrier, and its way in lay within about 30 kJ/mol of that top, ωB97M-V at 25 °C settles it for all methods. Every method's barrier is along the path that is lowest by ωB97M-V, which needn't be its own lowest. Rates are Eyring's, with no tunnelling or recrossing. The continuum is that of pure water at 25 °C at every temperature, which is a rough stand-in for a hot or concentrated bath, and its own entropy is counted in the energy. Bringing molecules together costs a gas's entropy here, so a barrier from the separate reactants probably grows too fast with temperature, by roughly 15 kJ/mol in 100 K, and these rates give no reliable activation energy."}, "known_errors": "These calculations missed their check against measurements, in every method. On 31 measured rates of molecules in water, ωB97M-V's barriers are 13 kJ/mol (17%) off on average, which is over a hundredfold in rate. It orders 49 of 53 clearly different pairs of molecules' rates rightly, but its differences are about as far off as the measured ones are large. Against 19 etch rates of Si, Ge and their compounds, each taken as one site's barrier, it's 27 kJ/mol (30%) off, and orders only 16 of 21 clear pairs rightly, so it doesn't predict selectivities. Its 22 activation energies are 30 kJ/mol (51%) too low on average. No molecule tested an oxidation, fluoride's attack on Si, or any bond of Si or Ge but Si–O, and nothing tested HfO₂, ZrO₂, a low-k film or any III–V compound but AlN. For metals, ωB97M-V's barriers are 15 kJ/mol (29%) too low on average for eight exchanges on dissolved Al and Ga. Against nine etch rates of metals' oxides they are 44 (54%) too low, and order only 8 of 14 clear pairs rightly. In our own tests, three new searches in place of the one, with an earlier and less thorough way of following them up, moved 102 barriers by 4 kJ/mol (6%) on average, 13 of them by over 10, and by at most 26. Converging and vibrating the structures again in a triple-zeta basis on every atom moved 21 smaller cases' barriers by 1.2 kJ/mol (1.4%) on average, and by at most 4. The forces leave out the grid's response. Adding it, on a finer grid, moved 34 structures' free energies by 0.3 kJ/mol on average (0.4% of a typical barrier), and by at most 3.", "separate_reactants": {"about": "The zero of every level is the cluster alone at 1 mol/L, and the etchant together with its waters at 1 mol/L, each in the continuum. The cluster's form has NH₂(Ti)(Ti) and O(Ti) in place of the named form's NH(Ti)(Ti) and OH(Ti), since none was found that is clearly lower by ωB97M-V. Its metal has taken up no more water there, so the other levels include any that it then binds.", "cluster": {"centre": "Ti3", "centre's_charge": 1.51, "centre's_neighbours": [{"atoms": "Ti3–N6", "group": "NH₂(Ti), which leaves", "length_ang": 2.068, "bond_order": 0.58, "charge": -0.94, "hydrogen_bonds_accepted": 0}, {"atoms": "Ti3–O1", "group": "OH(O)", "length_ang": 2.08, "bond_order": 0.37, "charge": -0.38, "hydrogen_bonds_accepted": 0, "angle_from_the_leaving_atom": 87}, {"atoms": "Ti3–O2", "group": "O(O)", "length_ang": 1.869, "bond_order": 0.8, "charge": -0.42, "hydrogen_bonds_accepted": 0, "angle_from_the_leaving_atom": 120}, {"atoms": "Ti3–O4", "group": "OH", "length_ang": 1.803, "bond_order": 1.06, "charge": -0.74, "hydrogen_bonds_accepted": 0, "angle_from_the_leaving_atom": 98}, {"atoms": "Ti3–O5", "group": "OH", "length_ang": 1.798, "bond_order": 1.06, "charge": -0.75, "hydrogen_bonds_accepted": 0, "angle_from_the_leaving_atom": 110}], "highest_filled_eV": -10.706, "lowest_empty_eV": 0.516}, "etchant_with_its_waters": {"molecules": "F⁻ + 3 H₂O", "highest_filled_eV": -11.043, "imaginary_modes_counted_as_real_per_cm": ["44i"]}}, "mechanism": "binding first: the metal takes a new group, beside its waters or in place of one, and the bond breaks afterwards", "lowest_path_found": [{"point": "the reactants' complex", "molecules": "Ti₂H₁₁NO₉ + F⁻ + H₂O", "free_energy_at_25_C_kJ_per_mol": {"ωB97M-V": 1.2, "PBE0-D3(BJ)": 10.3, "r²SCAN-D4": 2.3, "LC-ωPBE-D3(BJ)": 5.0, "ωB97M-V in C-PCM": -7.0}, "energy_without_thermal_terms_by_ωB97M-V_kJ_per_mol": -99.8, "centre": "Ti3", "centre's_charge": 1.39, "centre's_neighbours": [{"atoms": "Ti3–N6", "group": "NH₂(Ti), which leaves", "length_ang": 2.137, "bond_order": 0.49, "charge": -0.94, "hydrogen_bonds_accepted": 0}, {"atoms": "Ti3–O2", "group": "O(O)", "length_ang": 1.903, "bond_order": 0.77, "charge": -0.49, "hydrogen_bonds_accepted": 0, "angle_from_the_leaving_atom": 92}, {"atoms": "Ti3–O4", "group": "O", "length_ang": 1.65, "bond_order": 1.9, "charge": -0.71, "hydrogen_bonds_accepted": 0, "angle_from_the_leaving_atom": 103}, {"atoms": "Ti3–O5", "group": "OH₂", "length_ang": 2.146, "bond_order": 0.34, "charge": -0.74, "hydrogen_bonds_accepted": 0, "angle_from_the_leaving_atom": 152}, {"atoms": "Ti3–O14", "group": "OH₂", "length_ang": 2.11, "bond_order": 0.36, "charge": -0.77, "hydrogen_bonds_accepted": 0, "angle_from_the_leaving_atom": 82}]}, {"point": "saddle 1", "what": "Between the two ends of its descents, Ti3–F11 forms.", "unstable_mode_per_cm": "76i", "that_mode_mostly_changes": ["Ti3–F11", "Ti3–O12"], "free_energy_at_25_C_kJ_per_mol": {"ωB97M-V": 15.2, "PBE0-D3(BJ)": 41.1, "r²SCAN-D4": 19.8, "LC-ωPBE-D3(BJ)": 32.0, "ωB97M-V in C-PCM": 8.6}, "energy_without_thermal_terms_by_ωB97M-V_kJ_per_mol": -82.2, "centre": "Ti3", "centre's_charge": 1.35, "centre's_neighbours": [{"atoms": "Ti3–N6", "group": "NH₂(Ti), which leaves", "length_ang": 2.102, "bond_order": 0.53, "charge": -0.93, "hydrogen_bonds_accepted": 0}, {"atoms": "Ti3–O2", "group": "O(O)", "length_ang": 1.977, "bond_order": 0.65, "charge": -0.53, "hydrogen_bonds_accepted": 0, "angle_from_the_leaving_atom": 87}, {"atoms": "Ti3–O4", "group": "O", "length_ang": 1.665, "bond_order": 1.85, "charge": -0.75, "hydrogen_bonds_accepted": 0, "angle_from_the_leaving_atom": 103}, {"atoms": "Ti3–O5", "group": "OH", "length_ang": 1.979, "bond_order": 0.59, "charge": -0.89, "hydrogen_bonds_accepted": 1, "angle_from_the_leaving_atom": 86}, {"atoms": "Ti3–F11", "group": "F", "length_ang": 2.293, "bond_order": 0.19, "charge": -0.67, "hydrogen_bonds_accepted": 2, "angle_from_the_leaving_atom": 102}, {"atoms": "Ti3–O12", "group": "OH₂", "length_ang": 2.446, "bond_order": 0.18, "charge": -0.75, "hydrogen_bonds_accepted": 0, "angle_from_the_leaving_atom": 168}]}, {"point": "intermediate 1", "what": "an intermediate with the bond whole, and a new group other than water on the metal", "molecules": "Ti₂H₁₁NO₉F⁻ + H₂O", "free_energy_at_25_C_kJ_per_mol": {"ωB97M-V": -31.3, "PBE0-D3(BJ)": -2.0, "r²SCAN-D4": -17.0, "LC-ωPBE-D3(BJ)": -17.5, "ωB97M-V in C-PCM": -47.1}, "energy_without_thermal_terms_by_ωB97M-V_kJ_per_mol": -133.3, "centre": "Ti3", "centre's_charge": 1.4, "centre's_neighbours": [{"atoms": "Ti3–N6", "group": "NH₂(Ti), which leaves", "length_ang": 2.109, "bond_order": 0.53, "charge": -0.94, "hydrogen_bonds_accepted": 0}, {"atoms": "Ti3–O2", "group": "O(O)", "length_ang": 1.979, "bond_order": 0.58, "charge": -0.53, "hydrogen_bonds_accepted": 0, "angle_from_the_leaving_atom": 89}, {"atoms": "Ti3–O4", "group": "O", "length_ang": 1.674, "bond_order": 1.76, "charge": -0.75, "hydrogen_bonds_accepted": 1, "angle_from_the_leaving_atom": 95}, {"atoms": "Ti3–O5", "group": "OH₂", "length_ang": 2.183, "bond_order": 0.29, "charge": -0.73, "hydrogen_bonds_accepted": 0, "angle_from_the_leaving_atom": 162}, {"atoms": "Ti3–F11", "group": "F", "length_ang": 1.89, "bond_order": 0.6, "charge": -0.61, "hydrogen_bonds_accepted": 0, "angle_from_the_leaving_atom": 96}, {"atoms": "Ti3–O14", "group": "OH₂", "length_ang": 2.445, "bond_order": 0.15, "charge": -0.78, "hydrogen_bonds_accepted": 0, "angle_from_the_leaving_atom": 78}]}, {"point": "saddle 2", "what": "Between the two ends of its descents, Ti3–N6 breaks.", "unstable_mode_per_cm": "84i", "that_mode_mostly_changes": ["Ti3–N6"], "free_energy_at_25_C_kJ_per_mol": {"ωB97M-V": -10.3, "PBE0-D3(BJ)": 2.0, "r²SCAN-D4": -12.4, "LC-ωPBE-D3(BJ)": 5.0, "ωB97M-V in C-PCM": -27.3}, "energy_without_thermal_terms_by_ωB97M-V_kJ_per_mol": -96.9, "centre": "Ti3", "centre's_charge": 1.41, "centre's_neighbours": [{"atoms": "Ti3–N6", "group": "NH₂(Ti), which leaves", "length_ang": 3.08, "bond_order": 0.07, "charge": -0.91, "hydrogen_bonds_accepted": 0}, {"atoms": "Ti3–O2", "group": "O(O)", "length_ang": 1.922, "bond_order": 0.64, "charge": -0.48, "hydrogen_bonds_accepted": 1, "angle_from_the_leaving_atom": 83}, {"atoms": "Ti3–O4", "group": "O", "length_ang": 1.68, "bond_order": 1.68, "charge": -0.78, "hydrogen_bonds_accepted": 1, "angle_from_the_leaving_atom": 77}, {"atoms": "Ti3–O5", "group": "OH", "length_ang": 1.866, "bond_order": 0.87, "charge": -0.85, "hydrogen_bonds_accepted": 0, "angle_from_the_leaving_atom": 171}, {"atoms": "Ti3–F11", "group": "F", "length_ang": 1.897, "bond_order": 0.55, "charge": -0.6, "hydrogen_bonds_accepted": 1, "angle_from_the_leaving_atom": 70}]}, {"point": "the products' complex", "molecules": "TiH₉NO₅ + TiH₂O₄F⁻ + H₂O", "free_energy_at_25_C_kJ_per_mol": {"ωB97M-V": -112.1, "PBE0-D3(BJ)": -99.0, "r²SCAN-D4": -116.2, "LC-ωPBE-D3(BJ)": -103.9, "ωB97M-V in C-PCM": -125.9}, "energy_without_thermal_terms_by_ωB97M-V_kJ_per_mol": -204.3, "centre": "Ti3", "centre's_charge": 1.5, "centre's_neighbours": [{"atoms": "Ti3–N6", "group": "NH₃(Ti), which leaves", "length_ang": 5.757, "bond_order": 0, "charge": -0.79, "hydrogen_bonds_accepted": 0}, {"atoms": "Ti3–O1", "group": "O(O)", "length_ang": 1.918, "bond_order": 0.64, "charge": -0.49, "hydrogen_bonds_accepted": 1}, {"atoms": "Ti3–O2", "group": "O(O)", "length_ang": 1.905, "bond_order": 0.66, "charge": -0.49, "hydrogen_bonds_accepted": 1}, {"atoms": "Ti3–O4", "group": "OH", "length_ang": 1.903, "bond_order": 0.73, "charge": -0.85, "hydrogen_bonds_accepted": 1}, {"atoms": "Ti3–F11", "group": "F", "length_ang": 1.838, "bond_order": 0.71, "charge": -0.56, "hydrogen_bonds_accepted": 0}, {"atoms": "Ti3–O14", "group": "OH", "length_ang": 1.781, "bond_order": 1.11, "charge": -0.79, "hydrogen_bonds_accepted": 0}]}], "barrier": {"at_25_C_kJ_per_mol": {"ωB97M-V": 21.1, "PBE0-D3(BJ)": 41.1, "r²SCAN-D4": 19.8, "LC-ωPBE-D3(BJ)": 32.0, "ωB97M-V in C-PCM": 19.8}, "range_over_the_methods_kJ_per_mol": 21.3, "that_range_as_percent_of_ωB97M-V's_barrier": 101, "by_ωB97M-V_it_runs": "from intermediate 1 to saddle 2", "its_parts_by_ωB97M-V_kJ_per_mol": {"energy_in_a_vacuum": 0.4, "the_continuum": 36.0, "zero_point_energy": -13.3, "thermal_enthalpy": 0.6, "minus_T_times_entropy": -2.7}, "the_same_rise_by_the_structures'_B3LYP-D4_kJ_per_mol": 4.7}, "rates": [{"celsius": 25, "barrier_by_ωB97M-V_kJ_per_mol": 21.1, "log10_of_the_rate_per_second_with_1_mol_per_L_of_etchant": {"ωB97M-V": 9.1, "PBE0-D3(BJ)": 5.6, "r²SCAN-D4": 9.3, "LC-ωPBE-D3(BJ)": 7.2, "ωB97M-V in C-PCM": 9.3}}, {"celsius": 80, "barrier_by_ωB97M-V_kJ_per_mol": 28.8, "log10_of_the_rate_per_second_with_1_mol_per_L_of_etchant": {"ωB97M-V": 8.6, "PBE0-D3(BJ)": 4.8, "r²SCAN-D4": 7.9, "LC-ωPBE-D3(BJ)": 6.1, "ωB97M-V in C-PCM": 9.6}}], "other_minima": [{"point": "intermediate 2", "what": "an intermediate with the bond whole, and a new group other than water on the metal", "molecules": "Ti₂H₁₁NO₉F⁻ + H₂O", "free_energy_at_25_C_kJ_per_mol": {"ωB97M-V": -8.0, "PBE0-D3(BJ)": 11.4, "r²SCAN-D4": 2.3, "LC-ωPBE-D3(BJ)": 1.0, "ωB97M-V in C-PCM": -19.6}, "energy_without_thermal_terms_by_ωB97M-V_kJ_per_mol": -107.2, "centre": "Ti3", "centre's_charge": 1.39, "centre's_neighbours": [{"atoms": "Ti3–N6", "group": "NH₂(Ti), which leaves", "length_ang": 2.153, "bond_order": 0.46, "charge": -0.98, "hydrogen_bonds_accepted": 0}, {"atoms": "Ti3–O2", "group": "OH(O)", "length_ang": 2.282, "bond_order": 0.24, "charge": -0.4, "hydrogen_bonds_accepted": 0, "angle_from_the_leaving_atom": 79}, {"atoms": "Ti3–O4", "group": "O", "length_ang": 1.657, "bond_order": 1.87, "charge": -0.73, "hydrogen_bonds_accepted": 0, "angle_from_the_leaving_atom": 100}, {"atoms": "Ti3–O5", "group": "OH", "length_ang": 1.913, "bond_order": 0.73, "charge": -0.83, "hydrogen_bonds_accepted": 1, "angle_from_the_leaving_atom": 94}, {"atoms": "Ti3–F11", "group": "F", "length_ang": 1.928, "bond_order": 0.52, "charge": -0.6, "hydrogen_bonds_accepted": 1, "angle_from_the_leaving_atom": 151}, {"atoms": "Ti3–O14", "group": "OH₂", "length_ang": 2.543, "bond_order": 0.12, "charge": -0.79, "hydrogen_bonds_accepted": 0, "angle_from_the_leaving_atom": 84}]}], "ways_into_side_wells": [{"from": "intermediate 1", "to": "intermediate 2", "point": "saddle 3", "what": "Between the two ends of its descents, H24 moves from O10 to O2.", "unstable_mode_per_cm": "739i", "that_mode_mostly_changes": ["O2–H24", "O10–H24"], "free_energy_at_25_C_kJ_per_mol": {"ωB97M-V": -6.5, "PBE0-D3(BJ)": 2.5, "r²SCAN-D4": -7.6, "LC-ωPBE-D3(BJ)": -0.7, "ωB97M-V in C-PCM": -16.0}, "energy_without_thermal_terms_by_ωB97M-V_kJ_per_mol": -93.1, "centre": "Ti3", "centre's_charge": 1.41, "centre's_neighbours": [{"atoms": "Ti3–N6", "group": "NH₂(Ti), which leaves", "length_ang": 2.144, "bond_order": 0.46, "charge": -0.94, "hydrogen_bonds_accepted": 0}, {"atoms": "Ti3–O2", "group": "O(O)", "length_ang": 2.124, "bond_order": 0.36, "charge": -0.47, "hydrogen_bonds_accepted": 1, "angle_from_the_leaving_atom": 76}, {"atoms": "Ti3–O4", "group": "O", "length_ang": 1.657, "bond_order": 1.85, "charge": -0.75, "hydrogen_bonds_accepted": 0, "angle_from_the_leaving_atom": 110}, {"atoms": "Ti3–O5", "group": "OH", "length_ang": 1.941, "bond_order": 0.64, "charge": -0.84, "hydrogen_bonds_accepted": 2, "angle_from_the_leaving_atom": 137}, {"atoms": "Ti3–F11", "group": "F", "length_ang": 1.894, "bond_order": 0.58, "charge": -0.6, "hydrogen_bonds_accepted": 1, "angle_from_the_leaving_atom": 85}], "other_changing_bonds": [{"atoms": "O2–H24", "length_ang": 1.219, "bond_order": 0.4}, {"atoms": "O10–H24", "length_ang": 1.196, "bond_order": 0.43}]}], "net_reaction": {"about": "That bond's reaction with the neutral reagent, between separate molecules in the continuum with no explicit water, each at 1 mol/L but for water, which is pure. The form of O[O][Ti]([OH])([OH])[NH][Ti]([OH])([OH])[OH] that is used has NH₂(Ti)(Ti) and O(Ti) in place of the named form's NH(Ti)(Ti) and OH(Ti), since none was found that is clearly lower by ωB97M-V. The form of [NH2][Ti]([OH])([OH])[OH] that is used has NH₃(Ti) and O(Ti) in place of the named form's NH₂(Ti) and OH(Ti), since none was found that is clearly lower by ωB97M-V. Against eight measured equilibria, ωB97M-V's net reactions are 28 kJ/mol (109%) too favourable for the four in which HF replaces a borate's OH, and 6 (47%) off on average for the rest. Against the NBS tables (Wagman et al., J. Phys. Chem. Ref. Data 11, Suppl. 2, 1982), ωB97M-V in SMD hydrates a lone HF 14 kJ/mol (43%) too weakly, and a water 4 kJ/mol (16%) too strongly, which by itself makes the side with HF too high.", "smiles": "F + O[O][Ti]([OH])([OH])[NH][Ti]([OH])([OH])[OH] >> O[O][Ti]([OH])([OH])[F] + [NH2][Ti]([OH])([OH])[OH]", "free_energy_at_25_C_kJ_per_mol": {"ωB97M-V": -96.7, "PBE0-D3(BJ)": -86.2, "r²SCAN-D4": -92.2, "LC-ωPBE-D3(BJ)": -95.6, "CCSD(T)": -100.4, "ωB97M-V in C-PCM": -94.2}, "energy_without_thermal_terms_by_ωB97M-V_kJ_per_mol": -87.4}, "other_saddles_or_held_points": {"about": "These are the structures' own B3LYP-D4 energies, with no thermal terms, above the reactants' complex. None is on the paths above.", "list": [{"between": ["the products' complex", "intermediate 2"], "is_a_saddle": true, "energy_kJ_per_mol": 34.3, "changing_bonds_ang": ["Ti–N 3.06"]}]}, "starts_in_the_search": 10775, "series": ["Ti(OH)₂–NHTi(OH)₃, with OH or OOH on the centre, in which what changes is the number of OOH groups on the centre", "Ti(OOH)(OH)₂–NHTi(OH)₃ with each etchant"], "structures_ang": {"the separate cluster": ["O 0.306 1.453 1.541", "O -0.389 2.413 0.696", "Ti 0.699 1.477 -0.501", "O -0.212 1.579 -2.054", "O 2.331 2.186 -0.757", "N 0.823 -0.584 -0.375", "Ti -0.826 -1.591 0.425", "O -0.344 -3.295 0.944", "O -1.180 -0.556 1.719", "O -2.134 -1.607 -0.872", "H -0.382 0.675 1.721", "H -1.145 1.363 -2.215", "H 2.814 2.800 -0.179", "H 1.059 -0.968 -1.298", "H -0.162 -3.550 1.862", "H 1.618 -0.811 0.239", "H -2.877 -0.984 -0.896"], "the reactants' complex": ["O -1.020 -0.076 -2.181", "O 0.098 -0.849 -2.706", "Ti 1.447 -0.430 -1.431", "O 2.848 -1.046 -2.046", "O 1.482 1.600 -2.125", "N 0.772 -1.964 -0.105", "Ti -0.900 -1.567 1.133", "O -2.034 -1.719 -0.461", "O 0.295 -0.454 2.210", "O -1.194 -2.930 2.027", "F 0.972 2.954 -0.088", "O -1.316 2.500 1.079", "O -2.242 0.068 1.515", "O 1.794 0.572 0.393", "H -1.485 -0.743 -1.570", "H 1.267 2.275 -1.393", "H 2.302 1.891 -2.554", "H 1.559 -2.239 0.491", "H 0.576 -2.782 -0.690", "H -3.036 0.031 0.959", "H 0.759 -0.903 2.931", "H -2.173 -2.613 -0.807", "H -1.302 3.034 1.888", "H -0.440 2.673 0.633", "H -1.848 0.985 1.373", "H 1.273 0.191 1.180", "H 1.545 1.540 0.346"], "saddle 1": ["O -1.475 -0.750 -2.415", "O -0.107 -1.224 -2.513", "Ti 0.908 -1.374 -0.823", "O 2.396 -1.718 -1.486", "O 1.243 -1.307 1.127", "N 0.884 0.727 -0.739", "Ti -0.506 1.981 0.336", "O -1.577 1.885 -1.150", "O 0.565 3.459 0.015", "O -1.657 0.245 1.081", "F -1.221 -1.891 -0.147", "O 0.479 -3.778 -0.696", "O -1.493 2.889 1.639", "O 0.727 1.132 1.940", "H -1.759 -1.201 -1.581", "H 2.144 -1.547 1.388", "H 1.118 3.513 -0.780", "H 0.865 1.067 -1.703", "H 1.804 0.992 -0.378", "H -1.541 0.087 2.029", "H -1.519 -0.645 0.631", "H -0.389 -3.660 -0.267", "H 1.037 -4.225 -0.041", "H -1.881 2.503 2.437", "H -1.584 1.059 -1.683", "H 1.562 1.606 2.080", "H 0.978 0.175 1.697"], "intermediate 1": ["O -0.178 -0.627 1.851", "O -0.380 -0.650 0.422", "Ti 1.160 -0.439 -0.802", "O 2.278 0.193 0.272", "O 1.413 -2.588 -0.511", "N 0.390 1.435 -1.390", "Ti -1.236 1.890 -0.053", "O -2.405 0.866 -1.173", "O -1.879 1.358 1.698", "O -1.644 3.483 -0.298", "F 2.099 -0.770 -2.408", "O 0.531 -3.251 1.929", "O 0.719 2.325 1.152", "O -0.784 -1.100 -2.129", "H -0.844 0.080 2.095", "H 2.289 -2.953 -0.708", "H 1.157 -2.914 0.398", "H 0.036 1.415 -2.348", "H 1.112 2.159 -1.369", "H -2.092 2.039 2.352", "H -2.970 1.329 -1.808", "H 0.209 -2.339 2.118", "H 1.222 -3.419 2.587", "H 1.378 1.607 0.978", "H 0.531 2.275 2.102", "H -0.627 -0.966 -3.076", "H -1.485 -0.439 -1.881"], "saddle 2": ["O 0.524 2.344 0.936", "O -0.237 2.052 -0.278", "Ti -1.603 1.438 0.926", "O -2.726 0.677 -0.064", "O -2.400 3.017 1.521", "N -0.310 -1.305 0.390", "Ti 1.484 -1.197 1.048", "O 2.345 0.501 0.853", "O 1.979 -1.318 -1.114", "O 2.507 -2.719 1.230", "F -1.375 0.508 2.563", "O 0.561 0.494 -2.394", "O 0.912 -0.947 2.764", "O -2.027 -0.493 -2.414", "H 1.259 1.641 0.918", "H -0.340 0.107 -2.515", "H -3.294 3.256 1.236", "H -1.110 -1.513 0.985", "H 2.863 0.639 0.045", "H -0.551 -1.446 -0.589", "H 2.652 -3.407 0.564", "H 1.459 -0.657 -1.671", "H -2.339 -0.062 -1.574", "H 0.428 1.113 -1.639", "H 0.112 -0.393 2.898", "H 1.829 -2.188 -1.515", "H -2.603 -0.144 -3.110"], "the products' complex": ["O 0.624 0.569 2.692", "O 0.494 1.691 1.752", "Ti 2.204 0.858 1.644", "O 2.824 2.225 0.474", "O -0.609 0.941 -0.622", "N -3.136 -0.123 -0.271", "Ti -1.264 -1.112 -1.018", "O -1.537 -0.893 -2.641", "O 0.625 -1.636 -0.948", "O -2.069 -2.796 -0.638", "F 3.478 0.873 2.969", "O -0.998 -1.233 1.492", "O 1.653 1.648 -1.942", "O 2.345 -0.611 0.647", "H 2.506 3.132 0.605", "H 0.184 1.176 -1.174", "H -0.331 1.168 0.301", "H -3.258 0.824 -0.635", "H -3.976 -0.653 -0.514", "H 1.057 -1.730 -1.810", "H -2.552 -3.233 -1.355", "H -0.381 -0.608 1.953", "H -0.666 -2.116 1.707", "H 2.078 0.857 -2.307", "H 2.165 1.854 -1.118", "H -3.113 -0.053 0.750", "H 1.651 -1.020 0.007"], "intermediate 2": ["O 3.102 -0.078 -1.976", "O 1.722 0.261 -1.743", "Ti 0.470 -1.499 -1.008", "O 0.145 -2.117 -2.511", "O -0.535 -2.641 0.152", "N -0.985 0.087 -0.949", "Ti -1.672 0.979 0.841", "O -0.835 0.652 2.548", "O -0.616 2.544 0.508", "O -3.244 1.535 0.806", "F 2.256 -2.165 -0.718", "O 1.890 2.313 -0.220", "O -2.411 -1.100 1.158", "O 1.232 -0.528 1.216", "H 3.152 -0.937 -1.488", "H 2.139 3.095 -0.736", "H -0.971 -3.402 -0.260", "H -1.787 -0.339 -1.425", "H 1.657 -1.266 1.676", "H -0.686 0.839 -1.577", "H -1.291 0.088 3.189", "H 0.938 2.469 0.069", "H -3.226 -1.287 0.666", "H 1.789 1.078 -1.122", "H 0.556 -0.173 1.847", "H -1.736 -1.769 0.833", "H -1.052 3.360 0.224"], "saddle 3": ["O -2.532 -2.518 0.243", "O -1.364 -2.082 0.967", "Ti -1.518 -0.168 1.875", "O -2.149 -0.460 3.380", "O -2.932 0.025 0.560", "N 0.589 -0.562 1.876", "Ti 1.517 -0.547 -0.011", "O 0.877 1.241 -0.168", "O 3.203 -1.070 0.530", "O 0.537 -1.899 -0.498", "F -1.010 1.657 1.853", "O -1.572 0.963 -1.693", "O 1.825 2.441 -2.360", "O 2.215 -0.201 -2.072", "H -2.990 -1.639 0.132", "H 3.861 -0.430 0.845", "H -2.141 0.654 -0.952", "H 1.022 0.139 2.486", "H 0.326 1.625 0.542", "H 0.787 -1.467 2.314", "H -0.693 1.058 -1.275", "H -3.788 0.384 0.839", "H 2.125 0.742 -2.380", "H -0.448 -2.050 0.163", "H 1.108 2.691 -2.962", "H 1.381 2.220 -1.501", "H 1.762 -0.748 -2.733"]}, "run_times": ["search by a learned potential (OrbMol-v2) plus a model of solvation (27 atoms): 756 s on 32 vCPUs (AMD EPYC).", "convergence of saddles, with the descents to their ends, by B3LYP-D4 in C-PCM water, in PySCF, 11 runs (27 atoms): 173 to 1,383 s each on 16 vCPUs (AMD EPYC, Intel Xeon).", "relaxation of the lowest candidates by B3LYP-D4 in C-PCM water, in PySCF, 9 runs (27 atoms): 226 to 984 s each on 16 vCPUs (AMD EPYC, Intel Xeon).", "search by a learned potential (OrbMol-v2) plus a model of solvation, 9 runs (10 to 27 atoms): 38 to 1,804 s each on 16 vCPUs (AMD EPYC, Intel Xeon).", "vibrations by B3LYP-D4 in C-PCM water, in PySCF, 10 runs (27 atoms): 660 to 1,166 s each on 32 vCPUs (AMD EPYC, Intel Xeon).", "def2-TZVPD single points in PySCF, in four functionals in SMD water, and in ωB97M-V also in C-PCM and a vacuum, 17 runs (27 atoms): 827 to 1,641 s each on 8 vCPUs (AMD EPYC, Intel Xeon).", "relaxation of the lowest candidates by B3LYP-D4 in C-PCM water, in PySCF (17 atoms): 375 s on 8 vCPUs (AMD EPYC).", "vibrations by B3LYP-D4 in C-PCM water, in PySCF (17 atoms): 475 s on 16 vCPUs (AMD EPYC).", "relaxation of the lowest candidates by B3LYP-D4 in C-PCM water, in PySCF, 4 runs (2 to 10 atoms): 12 to 153 s each on 4 vCPUs (AMD EPYC, Intel Xeon).", "vibrations by B3LYP-D4 in C-PCM water, in PySCF, 4 runs (2 to 10 atoms): 7 to 167 s each on 4 vCPUs (AMD EPYC, Intel Xeon).", "search by a learned potential (OrbMol-v2) plus a model of solvation, 3 runs (2 to 10 atoms): 11 to 338 s each on 4 vCPUs (AMD EPYC).", "def2-TZVPD single points in PySCF, in four functionals in SMD water, and in ωB97M-V also in C-PCM and a vacuum, 5 runs (2 to 17 atoms): 11 to 660 s each on 4 vCPUs (AMD EPYC, Intel Xeon)."]}